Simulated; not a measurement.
{"material": "amorphous As₂₆Ge₂₁Te₄₈S₅", "family": "selector and phase-change alloys", "design": {"base": "Te", "second": "As", "second_percent": 26, "third": "Ge", "third_percent": 21, "fourth": "S", "fourth_percent": 5}, "nominal_atomic_percent": {"As": 26.0, "Ge": 21.0, "S": 5.0, "Te": 48.0}, "method": "One cell of this glass, which learned potentials quenched from the melt and DFT then relaxed. One cell's values scatter about the glass's. The melts were cooled under a load, which was chosen to bring six trial glasses near their measured densities. So fast a quench leaves more disorder than a real glass has, and the composition may really crystallise or unmix. VASP then calculated the cells in r²SCAN+rVV10 at one k-point, without spin. A cell counts as relaxed if no force is over 0.15 eV/Å. A learned potential proposes how the ions follow a strain or a field, and directions in which it slides are pinned. That can leave one cell's modulus a fifth too high. The moduli are Voigt's averages, an upper bound. Neighbours are counted within 0.4 Å of the sum of their covalent radii but not across four-membered rings, and their means are over the atoms. The mean bond length averages each kind of bond's median. The formation energy is from the elements' crystals and molecules, whose runs had their own cutoff and k-meshes, with no correction. The electrons' responses are plain r²SCAN's. The spectrum is of independent electrons on a finer mesh, with the empty bands raised by HSE06's shift. Tauc's line is fitted where α is 100,000 to 400,000 per cm. The index is at 1550 nm, from that spectrum alone. The index leaves out the defects' absorption, below the Tauc gap or under 0.25 eV in r²SCAN. A nearly gapless cell's index can be a fifth from the others'.", "check_against_measurements": {"summary": "Against measurements on chalcogenide films and glasses, this method's mean error, and its root-mean-square error in a change, were: density 3% low and 4% (32 cases, and 1 with no value); Young's modulus 14% low and 20% (32 cases); index 7% high and 11% (18 cases); dielectric constant κ 4% high and 24% (8 cases, and 2 with no value); Tauc gap 22% low and 29% (27 cases). Over amorphous materials of all sorts, they were 1% high and 2% for 50 bond lengths, and 1% high and 13% for 53 coordination numbers. Between like materials the Tauc gap did no better than predicting no change. There were too few cases to judge dielectric constant κ. No formation energy or thermal conductivity was compared.", "properties": {"density": {"bar": "met", "least_change_taken_as_resolved": "10%"}, "Young's modulus": {"bar": "missed, with an error in a change of 20%, against a bar of 13% and 44% for predicting no change", "least_change_taken_as_resolved": "22%"}, "refractive index": {"bar": "missed, with an error in a change of 11%, against a bar of 3.5% and 22% for predicting no change", "least_change_taken_as_resolved": "13%"}, "mean bond length": {"bar": "missed, with an error in a change of 2.7% among films, against a bar of 2% and 22% for predicting no change", "least_change_taken_as_resolved": "4%"}, "mean coordination number": {"bar": "missed, with an error in a change of 13% (15% among films), against a bar of 10% and 69% for predicting no change", "least_change_taken_as_resolved": "17%"}}, "failed": {"Tauc gap, between like materials": "an error in a change of 29%, against a bar of 9% and 24% for predicting no change"}}, "atoms_in_the_cell": {"As": 26, "Ge": 21, "S": 5, "Te": 48}, "density_g_per_cm3": 4.934, "youngs_modulus_gpa": 15.2, "mean_coordination": 2.7, "mean_bond_length_angstrom": 2.585, "formation_energy_ev_per_atom": 0.052, "static_dielectric_constant": 16.521, "refractive_index": 3.769, "tauc_gap_ev": 0.856, "bulk_modulus_gpa": 13.159, "shear_modulus_gpa": 5.813, "electronic_dielectric_constant": 12.197, "hse06_gap_between_levels_at_gamma_ev": 0.638, "failures": [], "structure_from_the_learned_potential": {"cubic_cell_side_angstrom": 14.73, "positions_angstrom": {"As": [[3.424, 0.312, 10.372], [10.748, 9.917, 4.917], [2.071, 2.52, 4.219], [11.062, 13.093, 2.522], [1.499, 13.507, 4.787], [11.388, 7.068, 0.328], [13.411, 12.217, 2.67], [7.674, 3.451, 2.566], [12.11, 8.983, 1.695], [9.936, 0.192, 13.416], [4.547, 13.22, 11.578], [13.291, 12.587, 12.006], [6.628, 11.748, 4.278], [12.334, 13.868, 7.438], [6.387, 10.775, 9.159], [11.83, 0.059, 9.714], [7.884, 6.962, 13.207], [6.198, 1.276, 13.99], [0.045, 2.811, 1.199], [11.469, 5.596, 11.84], [12.725, 7.568, 8.145], [5.567, 6.54, 9.631], [14.179, 14.357, 3.702], [2.709, 1.908, 12.132], [4.441, 2.839, 3.626], [8.227, 2.543, 4.847]], "Ge": [[2.898, 9.941, 10.534], [5.851, 7.457, 11.905], [0.406, 4.383, 8.116], [9.275, 6.512, 11.235], [6.988, 8.383, 8.795], [11.657, 3.692, 8.237], [6.727, 14.098, 10.926], [3.628, 10.448, 3.77], [5.523, 5.865, 1.014], [10.012, 13.136, 9.668], [4.168, 9.052, 6.896], [2.022, 5.619, 2.424], [12.506, 5.582, 9.624], [13.614, 11.247, 9.926], [8.236, 5.296, 7.26], [2.212, 8.668, 0.93], [12.678, 1.619, 0.69], [8.542, 13.503, 7.707], [1.276, 14.017, 10.8], [11.347, 13.37, 0.062], [13.511, 5.983, 0.996]], "S": [[14.585, 4.989, 10.208], [6.929, 1.397, 11.854], [13.401, 14.272, 0.183], [4.498, 12.263, 4.81], [3.617, 7.417, 2.16]], "Te": [[12.575, 7.766, 12.792], [0.131, 1.495, 11.525], [7.147, 5.889, 3.236], [13.708, 4.346, 3.044], [6.469, 0.076, 8.425], [10.218, 14.462, 5.974], [4.632, 13.838, 14.072], [10.11, 2.07, 9.565], [0.539, 12.791, 8.602], [11.354, 2.39, 13.367], [8.564, 12.356, 11.655], [13.664, 2.364, 7.253], [11.48, 11.348, 8.346], [11.793, 11.102, 13.546], [1.067, 12.216, 12.727], [2.496, 11.175, 1.491], [11.237, 7.596, 3.728], [7.041, 0.21, 4.628], [2.637, 5.074, 4.979], [10.569, 4.888, 6.21], [3.361, 4.096, 10.804], [1.748, 14.495, 2.389], [1.994, 9.244, 5.352], [10.192, 4.136, 2.266], [9.345, 8.749, 9.959], [7.829, 11.156, 6.738], [6.493, 3.54, 6.512], [14.42, 8.77, 9.83], [11.101, 1.583, 2.81], [4.01, 6.167, 13.275], [8.253, 0.374, 0.67], [2.897, 3.64, 8.13], [7.399, 7.59, 6.368], [3.777, 3.708, 1.249], [14.701, 8.014, 2.225], [8.108, 4.651, 9.818], [14.512, 6.433, 6.576], [5.188, 0.494, 2.594], [9.636, 10.908, 2.701], [5.984, 9.408, 3.282], [3.956, 11.387, 8.337], [7.064, 4.537, 13.711], [5.312, 9.989, 11.881], [3.172, 7.627, 9.064], [0.022, 4.549, 13.938], [1.938, 8.041, 13.121], [13.152, 11.0, 4.994], [2.282, 0.841, 6.282]]}}, "structure_relaxed_by_dft": {"cubic_cell_side_angstrom": 14.865, "positions_angstrom": {"As": [[3.437, 0.158, 10.463], [10.757, 10.085, 4.921], [2.193, 2.725, 4.37], [11.25, 13.212, 2.522], [1.684, 13.765, 4.809], [11.45, 6.889, 0.409], [13.567, 12.2, 2.725], [7.979, 3.48, 2.396], [12.107, 8.93, 1.661], [10.151, 0.079, 13.466], [4.692, 13.332, 11.751], [13.353, 12.61, 12.024], [6.748, 11.925, 4.399], [12.501, 14.52, 7.469], [6.551, 10.731, 9.406], [11.912, 0.037, 9.802], [7.856, 6.895, 13.28], [6.447, 1.252, 14.211], [0.268, 2.752, 0.827], [11.406, 5.431, 11.832], [12.856, 7.635, 8.309], [5.458, 6.56, 9.788], [14.282, 14.337, 3.873], [2.505, 1.608, 12.228], [4.528, 3.069, 3.551], [8.408, 2.557, 4.708]], "Ge": [[3.0, 10.19, 10.601], [5.77, 7.498, 12.051], [0.423, 4.42, 8.082], [9.173, 6.34, 11.253], [6.902, 8.316, 8.854], [11.764, 3.628, 8.339], [6.88, 14.222, 11.08], [3.656, 10.758, 4.026], [5.569, 6.044, 0.845], [10.182, 13.155, 9.628], [4.207, 9.25, 7.057], [2.06, 5.966, 2.598], [12.657, 5.532, 9.675], [13.571, 11.179, 9.979], [8.145, 5.207, 7.301], [2.126, 9.078, 1.163], [12.925, 1.62, 0.631], [8.654, 13.614, 7.745], [1.29, 13.892, 10.687], [11.58, 13.444, 0.05], [13.664, 5.936, 1.096]], "S": [[14.745, 4.963, 10.258], [7.119, 1.374, 12.063], [13.624, 14.387, 0.145], [4.646, 12.562, 4.978], [3.644, 7.813, 2.164]], "Te": [[12.535, 7.523, 12.955], [0.091, 1.267, 11.181], [7.231, 5.855, 3.029], [14.418, 4.158, 2.922], [6.628, 0.095, 8.603], [10.239, 14.83, 6.121], [4.726, 14.059, 14.22], [10.213, 2.107, 9.798], [0.541, 12.52, 8.608], [11.463, 2.372, 13.533], [8.72, 12.459, 11.678], [13.677, 2.165, 7.287], [11.414, 11.129, 8.541], [12.031, 11.127, 13.716], [0.985, 12.298, 12.777], [2.4, 11.556, 1.852], [11.25, 7.726, 3.81], [7.318, 0.215, 4.277], [2.827, 5.285, 5.098], [10.557, 4.946, 6.394], [3.345, 3.85, 11.162], [1.569, 0.113, 2.504], [2.007, 9.439, 5.545], [10.523, 4.147, 2.323], [9.314, 8.522, 9.909], [7.902, 11.263, 6.784], [6.544, 3.388, 6.331], [14.406, 8.717, 10.177], [11.588, 1.678, 2.922], [3.567, 6.601, 13.218], [8.496, 0.136, 0.611], [3.044, 3.751, 8.447], [7.119, 7.469, 6.412], [3.666, 4.023, 1.248], [14.744, 8.075, 2.337], [7.918, 4.501, 9.839], [14.703, 6.756, 6.718], [5.196, 0.669, 2.516], [9.766, 11.066, 2.662], [5.911, 9.635, 3.352], [4.2, 11.614, 8.546], [6.958, 4.521, 13.853], [5.452, 10.101, 11.931], [3.151, 7.788, 9.161], [14.821, 4.768, 13.948], [1.987, 8.839, 13.415], [13.057, 11.328, 5.141], [2.408, 0.951, 6.367]]}}, "run_times": ["melt and quench on a learned NEP in LAMMPS, and an anneal on PET-MAD-S 1.6, 6 runs (100 atoms): 896 to 1,293 s each on 4 vCPUs (AMD EPYC).", "r²SCAN+rVV10 relaxation in VASP, 6 runs (100 atoms): 661 to 1,878 s each on 16 vCPUs (AMD EPYC, Intel Xeon).", "r²SCAN response to a field in VASP, 3 runs (100 atoms): 1,800 to 4,118 s each on 16 vCPUs (AMD EPYC, Intel Xeon).", "r²SCAN+rVV10 force constants in VASP, 3 runs (100 atoms): 749 to 836 s each on 16 vCPUs (AMD EPYC, Intel Xeon).", "r²SCAN+rVV10 elastic constants in VASP, 6 runs (100 atoms): 884 to 1,396 s each on 16 vCPUs (AMD EPYC).", "HSE06 levels in VASP, 4 runs (100 atoms): 147 to 192 s each on 16 vCPUs (AMD EPYC, Intel Xeon).", "r²SCAN optical spectrum in VASP, 4 runs (100 atoms): 523 to 1,053 s each on 16 vCPUs (AMD EPYC, Intel Xeon).", "r²SCAN response to a field in VASP, with no result: 7,635 s on 16 vCPUs (AMD EPYC)."]}